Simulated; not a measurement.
{"formula": "Na2MoO2F4", "space_group": "P2_1/c", "property": "spin–orbit splittings at the band edges", "method": {"name": "r²SCAN with spin–orbit coupling", "program": "dft", "known_error": "In our tests on 11 semiconductors with no atom heavier than tellurium, r²SCAN's split-off energies were typically 5% under the measured ones (in Carrier and Wei, arXiv:cond-mat/0403409), while its gaps are usually too narrow, and its spin splittings have had only one test against measurement (Sakano et al., arXiv:1205.3005)."}, "notes": ["The bands, and so the gap, were made self-consistent with spin–orbit coupling, with no atom moved.", "The crystal has an inversion, which with time reversal keeps every level twofold, so no band's spins are split.", "Coordinates of k are in the reciprocal axes of the conventional cell.", "The remaining notes are on the crystal's structure and ground state.", "In a wide-gap oxide of Ti, V, Nb, Ta, Mo or W, the gap in r²SCAN is typically 0 to 15% below the measured edge of absorption, by our tests."], "values": {"r²SCAN_gap_without_the_coupling_eV": 4.0, "r²SCAN_gap_with_the_coupling_eV": 3.99, "valence_top_at": "zone-boundary point k = (0.5, 0, 0)", "conduction_bottom_at": "near k = (0.5, 0.25, 0)", "valence_spin_splitting_meV": 0, "valence_spin_splitting_coefficient_α_eV_Å": 0, "conduction_spin_splitting_meV": 0, "conduction_spin_splitting_coefficient_α_eV_Å": 0}, "structure": {"cell": {"a": 5.483, "b": 5.68, "c": 16.327, "beta": 91.35}, "sites": [["Na", "4e", 0.2276, 0.2233, 0.119], ["Na", "4e", 0.2399, 0.7205, 0.7492], ["Mo", "4e", 0.2783, 0.2219, 0.3824], ["O", "4e", 0.1685, 0.2368, 0.4785], ["O", "4e", 0.4503, 0.6309, 0.6108], ["F", "4e", 0.0159, 0.5339, 0.1644], ["F", "4e", 0.0863, 0.0169, 0.8374], ["F", "4e", 0.3554, 0.172, 0.2563], ["F", "4e", 0.409, 0.5917, 0.8879]], "relaxed_in": "r²SCAN", "starting_structure": "a calculated one from the Materials Cloud three-dimensional crystals database, as copied in the data set Massive Atomic Diversity"}, "ground_state": {"method": "r²SCAN", "program": "dft", "energy_above_hull_meV_per_atom": 0, "magnetic_order": "none"}, "notes_on_the_results": {"notes": ["Without the coupling, neither edge is a threefold level that lies clear of the other bands, so no split-off energy is given."]}, "run_times": {"this_property": ["r²SCAN+SOC single point with band energies (36 atoms, 18 k-points, with a search for the band edges over many further k-points): 37 s on 16 vCPUs (AMD EPYC)."]}}